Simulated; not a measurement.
{"formula": "Na2MgPaS4", "space_group": "P2/m", "property": "refractive index and optical absorption", "method": {"name": "r²SCAN by independent particles, moved to HSE06's gap, without excitons, local fields, phonons or spin–orbit coupling", "program": "dft"}, "notes": ["The remaining notes are on the crystal's structure and ground state.", "Few compounds of Pa have been made, so a missing competing phase is likelier than usual.", "A partly filled 5f shell has several states in r²SCAN, and a calculation can end in one that is up to 0.1 eV per atom above the lowest, with another gap and another ranking of the magnetic orders.", "r²SCAN puts the filled 5f levels of protactinium too high and the empty ones too low, so the real gap may be much wider than r²SCAN's.", "r²SCAN can choose the wrong magnetic order, or give one to a crystal that really has none."], "caution": "Some of these results are doubtful; see the notes after them.", "structure": {"cell": {"a": 6.706, "b": 3.876, "c": 7.025, "beta": 108.33}, "sites": [["Na", "1a", 0, 0, 0], ["Na", "1e", 0.5, 0.5, 0], ["Mg", "1f", 0, 0.5, 0.5], ["Pa", "1g", 0.5, 0, 0.5], ["S", "2m", 0.2353, 0, 0.7177], ["S", "2n", 0.2495, 0.5, 0.2663]], "relaxed_in": "r²SCAN", "starting_structure": "a calculated one from the Alexandria database"}, "values": {"refractive_index_at_589_nm": null, "onset_of_direct_absorption_at_1_per_μm_eV": null}, "ground_state": {"method": "r²SCAN", "program": "dft", "energy_above_hull_meV_per_atom": 36, "magnetic_order": "antiferromagnetic", "kind_of_order_is_decided_in_this_method": false}, "notes_on_the_results": {"notes": ["The unshifted direct gap is under 0.15 eV. The dipoles grow as one over that gap, and a shift doesn't shrink them, so the absorption near the edge can be far too high. So none of the figures in these notes is given as a value.", "Optical spectrum by independent particles, in the DFT code with r²SCAN, without excitons, local fields, phonons or spin–orbit coupling. Every transition is moved up by 1.78 eV, which makes the least direct gap 1.83 eV, as in HSE06. The band gap in HSE06 is 1.53 eV, and without phonons nothing is absorbed between the two.", "The transition across r²SCAN's least direct gap is forbidden or nearly so: its Kane energy 2|p|²/m is under 0.01 eV. The first one at that point whose mean Kane energy is 1 eV or more lies 0.65 eV higher.", "Averaged over polarisations, absorption reaches 1 per μm (10⁴ cm⁻¹) at 1.85 eV, which is 0.32 eV above the band gap of 1.53 eV, and 10 per μm at 1.99 eV. At 589 nm (2.10 eV) it is 70 per μm.", "Some polarisation reaches 1 per μm at 1.83 eV, and at 2.11 eV all of them do, a spread of 0.27 eV. The first polarisation lies at 7° from a and the last nearly perpendicular to the ab plane, 89° apart.", "Up to 9 eV, the mean ε₂, smoothed by 0.1 eV, has peaks of 13 at 2.1 eV, 5.1 at 2.6 eV and 5.9 at 6.6 eV.", "With the ions held, the mean permittivity is 6.29 in the static limit, for a long-wave index of 2.51 and a birefringence of 0.959. At 589 nm the mean refractive index is 4.40 (2.26 at 5° from c, 2.34 nearly perpendicular to the bc plane and 7.16 along b), with a birefringence of 4.900. That photon's energy lies above the direct gap, so the index there is the real part of a complex one, and can change fast with the wavelength. The mean index doesn't rise from 656 nm to 486, where it is 3.55 and 2.55, so it has no Abbe number.", "Sunlight (AM1.5G) offers 28.1 mA/cm² above the band gap of 1.53 eV, of which a film 500 nm thick on a mirror, with no reflection at its front, absorbs 18.1 by direct transitions. With only the radiative loss of a perfect absorber with that gap, the film's efficiency would be 20.3%.", "The shift exceeds the gap that it corrects, so the strength of the absorption near the edge is uncertain. In a magnet one shift for all transitions is crude, and those within an ion's own shell, which colour many such crystals, are missing. With Pa, spin–orbit coupling could lower the edge by anything from almost nothing to about 1.2 eV, and no value from this spectrum is corrected for that. If p, d or f levels of Pa form a band edge, spin–orbit coupling mixes them, which can brighten a weak or forbidden transition, though not one that parity forbids, and can shrink the spread between polarisations. r²SCAN misplaces the f levels of Pa, so the transitions from or to them are unreliable.", "The remaining notes are on the crystal's structure and ground state.", "The ground state's moments on protactinium are the spins alone, without the orbital moments that spin–orbit coupling brings. The real moments on protactinium, and their order, may be quite different, or they may vanish.", "The magnetic order is undecided, since the lowest states are too close to rank with confidence."], "on_the_method": {"known_error": "Our tests don't cover a spectrum that fails its checks."}}, "run_times": {"this_property": ["HSE06 single point with band energies, 2 runs (16 atoms, 30 k-points, bands at 6 k-points, spin-polarised): 6.6 to 7.1 min each on 16 vCPUs (Intel Xeon).", "PBEsol+U single point, 2 runs (16 atoms, 8 k-points, spin-polarised): 10 to 28 s each on 4 vCPUs (Intel Xeon).", "PBEsol+U search for the lowest filling of the orbitals (16 atoms, 8 k-points, spin-polarised, light settings): 2.9 min on 4 vCPUs (Intel Xeon).", "r²SCAN single point with independent-particle optics, 2 runs (16 atoms, 252 k-points, spin-polarised): 39 s (1 k-point for the optics, 44 empty bands) and 70 min (90 empty bands, k·p interpolation between the k-points) on 16 vCPUs (Intel Xeon).", "Together these used 23 vCPU-hours."]}}